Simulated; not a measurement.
{"formula": "Ti3CuN", "space_group": "Cmcm", "property": "Bader charges", "method": {"name": "r²SCAN, with Bader's analysis of the density", "program": "our DFT code", "known_error": "In our tests on over 100 crystals, our DFT code's and VASP's mean charges of an element differed by 0.01 e in the median, and by about 0.3 e at most, in perchlorates, where our DFT code's match a calculation with all the electrons."}, "notes": ["Sites are numbered by element in the order of the structure's list, and are given only where an element's atoms differ by 0.05 e or more.", "A Bader charge is not an oxidation state: in a salt it's usually smaller, and in an alloy it also counts how the atoms share the space.", "Our own script averages the atoms' charges, and gives any maximum of the density on a bond between two like atoms of a non-metal or metalloid to those atoms.", "Electrons between the atoms, as in an electride, count as an atom's unless the density has a maximum there."], "values": {"mean_charges_e": {"Ti": 1.24, "Cu": -1.78, "N": -1.95}, "charges_of_unlike_sites_e": {"Ti1": 1.1, "Ti2": 1.31}, "mean_basin_volumes_Å3": {"Ti": 11.1, "Cu": 20.5, "N": 11.5}}, "structure": {"cell": {"a": 3.045, "b": 10.458, "c": 8.191}, "sites": [["Ti", "4c", 0, 0.0486, 0.25], ["Ti", "8f", 0, 0.3725, 0.0498], ["Cu", "4c", 0, 0.7483, 0.25], ["N", "4a", 0, 0, 0]], "relaxed_in": "r²SCAN", "starting_structure": "a calculated one, made by putting other elements into a structure from the Materials Project or the Crystallography Open Database and relaxing it with the learned potential PET-OMat"}, "ground_state": {"method": "r²SCAN", "program": "our DFT code", "energy_above_hull_meV_per_atom": 0, "magnetic_order": "none"}, "run_times": {"this_property": ["Our DFT code, r²SCAN single point with Bader charges (10 atoms, 648 k-points): 39 s on 4 vCPUs (AMD EPYC)."]}}